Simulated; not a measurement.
{"formula": "Fe3ZnN", "space_group": "R-3m", "property": "relaxed structure and formation energy", "method": {"name": "r²SCAN", "program": "dft", "known_error": "On magnetic metals in our tests, it missed measured formation enthalpies by 0.08 eV per atom and volumes by 2% on average. Its competing phases and elements may have used any of our builds. Put on one zero, their energies agreed within 0.13 meV per atom in nine of ten, but about one magnetic run in fifty ended in another state."}, "notes": ["A learned potential took the relaxation's first steps, and DFT finished it. No distortion of lower symmetry was looked for, except any that an order of spins or orbitals brings, so the crystal may be unstable against one.", "The hull is built from a list of measured and predicted phases of these elements, in the same method. Most of those were relaxed by a learned potential and then loosely by DFT, which in a few left the potential's cell as it was.", "In our tests the cohesive energies of 22 transition metals missed by 0.4 eV per atom on average, and a compound carries its elements' errors in proportion.", "The states at the Fermi level are averaged over about 0.1 eV.", "r²SCAN can give a metal moments that are too large, or that the real one lacks, and can choose the wrong order."], "caution": "Some of these results are doubtful; see the notes after them.", "structure": {"cell": {"a": 5.284, "c": 6.896}, "sites": [["Fe", "9d", 0.5, 0, 0.5], ["Zn", "3b", 0, 0, 0.5], ["N", "3a", 0, 0, 0]], "relaxed_in": "r²SCAN", "before_relaxation": {"source": "a calculated one, made by putting other elements into a structure from the Materials Project or the Crystallography Open Database and relaxing it with the learned potential PET-OMat", "space_group": "Pm-3m", "cell": {"a": 3.791}, "sites": [["Fe", "3c", 0, 0.5, 0.5], ["Zn", "1a", 0, 0, 0], ["N", "1b", 0.5, 0.5, 0.5]]}}, "values": {"formation_energy_eV_per_atom": -0.063, "energy_above_hull_meV_per_atom": 17, "cohesive_energy_eV_per_atom": 4.11, "band_gap_eV": 0.0, "states_at_fermi_level_per_eV_per_atom": 0.59, "unenhanced_sommerfeld_coefficient_mJ_per_K2_per_mol_of_atoms": 1.39, "density_g_per_cm3": 7.38, "volume_Å3_per_atom": 11.12, "magnetic_order": "antiferromagnetic", "kind_of_order_is_decided_in_this_method": false, "net_moment_μB_per_formula_unit": 0.0, "dimensions_of_bonding": 3, "is_polar": false, "nearest_neighbours_Å": {"Fe–N": 1.91, "Fe–Zn": 2.64}, "neighbours": {"Fe": "2 N at 1.91 Å (180° apart), 8 Fe (4 at 2.64 and 4 at 2.76 Å) and 4 Zn (2 at 2.64 and 2 at 2.76 Å)", "Zn": "12 Fe (6 at 2.64 and 6 at 2.76 Å) [cuboctahedron]", "N": "6 Fe at 1.91 Å [NFe₆ octahedron]"}, "shortest_distances_of_other_pairs_Å": {"Zn–Zn": 3.82}, "lowest_mixture_of_other_formulas": [{"formula": "Fe8N", "space_group": "I4/mmm", "share_of_atoms": 0.4, "formation_energy_eV_per_atom": -0.06, "structure_is_from": "the Materials Project"}, {"formula": "FeN", "space_group": "F-43m", "share_of_atoms": 0.311, "formation_energy_eV_per_atom": -0.15, "structure_is_from": "the Materials Project"}, {"formula": "Fe4Zn9", "space_group": "I-43m", "share_of_atoms": 0.289, "formation_energy_eV_per_atom": -0.031, "structure_is_from": "the Materials Project"}], "energy_above_that_mixture_meV_per_atom": 17}, "measured": ["Measured on ZnFe3N (Pm-3m): saturation moment per atom 0.9576 μB (5 K, magnetometry)."], "notes_on_the_results": {"notes": ["The crystal's relaxation began in space group Pm-3m with 5 atoms in the primitive cell, and didn't keep that symmetry.", "The formation energy is relative to ferromagnetic bcc Fe, hcp Zn and N₂ molecules.", "No other structure of this formula was found to lie lower.", "The magnetic order is undecided, since the lowest states are too close to rank with confidence.", "Against the structure on which the magnetic orders were first compared, the lowest one's relaxation strains the crystal by up to 4.7%."]}, "run_times": {"relaxation_and_ground_state": ["r²SCAN single point, 19 runs: from 3 s (5 atoms, 9×9×9 k-mesh, spin-polarised, light settings) to 25 s (10 atoms, 9×9×9 k-mesh, spin-polarised) on 4 vCPUs, summing to 3.7 min.", "r²SCAN relaxation, 4 runs (spin-polarised): from 7 s (5 atoms, 686 k-points, 6 steps) to 82 s (10 atoms, 7×7×7 k-mesh, 6 steps) on 4 vCPUs, summing to 3.4 min.", "r²SCAN single point, 3 runs (spin-polarised, light settings): from 21 s (5 atoms, 500 k-points) to 39 s (5 atoms, 9×9×9 k-mesh) on 4 vCPUs, summing to 90 s.", "r²SCAN single point with band energies (10 atoms, 9×9×9 k-mesh, bands at 209 k-points, spin-polarised): 86 s on 4 vCPUs (Intel Xeon Platinum 8488C).", "Together these used 40 vCPU-minutes."]}}